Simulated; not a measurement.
{"formula": "ZnPt3O6", "space_group": "Cmmm", "property": "relaxed structure and formation energy", "method": {"name": "r²SCAN", "program": "our DFT code", "known_error": "On oxides and halides in our tests, it missed measured formation enthalpies by 0.07 eV per atom and volumes by 1% on average. Its competing phases and elements may have used any of our builds. Put on one zero, their energies agreed within 0.13 meV per atom in nine of ten, but about one magnetic run in fifty ended in another state."}, "notes": ["A learned potential took the relaxation's first steps, and DFT finished it. No distortion of lower symmetry was looked for, except any that an order of spins or orbitals brings, so the crystal may be unstable against one.", "The values with spin–orbit coupling rest on a further run, with no atom moved. All the others leave it out. In our tests on six compounds, our DFT code and VASP differed by 0.01 eV per atom on average in the coupling's effect on the formation energy.", "The hull is built from a list of measured and predicted phases of these elements, in the same method. Most of those were relaxed by a learned potential and then loosely by DFT, which in a few left the potential's cell as it was.", "In our tests the cohesive energies of 22 transition metals missed by 0.4 eV per atom on average, and a compound carries its elements' errors in proportion.", "A label such as Pt1 counts that element's sites, in the structure's order.", "The formation energy is relative to hcp Zn, fcc Pt and O₂ molecules.", "Our list of phases has no other structure of this formula, so none was compared.", "The gap of an oxide of Zn, Cd, In or tetravalent Sn in r²SCAN is often half the real one."], "caution": "Some of these results are doubtful; see the notes after them.", "values": {"formation_energy_eV_per_atom": -0.853, "energy_above_hull_meV_per_atom": 0, "cohesive_energy_eV_per_atom": 4.41, "band_gap_eV": 0.55, "gap_is_direct": false, "least_direct_gap_eV": 0.56, "density_g_per_cm3": 11.06, "volume_Å3_per_atom": 11.21, "magnetic_order": "none", "formation_energy_with_spin_orbit_eV_per_atom": -0.865, "band_gap_with_spin_orbit_eV": 0.48, "least_direct_gap_with_spin_orbit_eV": 0.48, "dimensions_of_bonding": 3, "is_polar": false, "nearest_neighbours_Å": {"Pt–O": 1.97, "Zn–O": 2.17}, "neighbours": {"Zn": "8 O (4 at 2.17 and 4 at 2.42 Å) [distorted ZnO₈ cube]", "Pt1": "4 O at 1.97 Å [PtO₄ square, angles 80 to 100°]", "Pt2": "6 O (4 at 2.02 and 2 at 2.04 Å) [PtO₆ octahedron, angles 76 to 104°]", "O1": "2 Pt at 2.04 Å and 2 Zn at 2.17 Å", "O2": "3 Pt (1 at 1.97 and 2 at 2.02 Å) and 1 Zn at 2.42 Å"}, "shortest_distances_of_other_pairs_Å": {"Zn–Zn": 3.17, "Pt–Pt": 3.17, "Zn–Pt": 3.44}, "lowest_mixture_of_other_formulas": [{"formula": "Pt3O4", "space_group": "Pm-3n", "share_of_atoms": 0.35, "formation_energy_eV_per_atom": -0.575, "structure_is_from": "the Materials Project"}, {"formula": "Zn2PtO4", "space_group": "P4_322", "share_of_atoms": 0.35, "formation_energy_eV_per_atom": -1.233, "structure_is_by_analogy": true}, {"formula": "PtO2", "space_group": "Pnnm", "share_of_atoms": 0.3, "formation_energy_eV_per_atom": -0.625, "structure_is_from": "the Materials Project"}], "energy_above_that_mixture_meV_per_atom": -33}, "structure": {"cell": {"a": 7.112, "b": 9.937, "c": 3.173}, "sites": [["Zn", "2a", 0, 0, 0], ["Pt", "2b", 0.5, 0, 0], ["Pt", "4f", 0.25, 0.25, 0.5], ["O", "4j", 0, 0.1493, 0.5], ["O", "8p", 0.211, 0.3722, 0]], "relaxed_in": "r²SCAN", "before_relaxation": {"source": "a calculated one from the Materials Project", "space_group": "Cmmm", "cell": {"a": 7.121, "b": 9.958, "c": 3.182}, "sites": [["Zn", "2a", 0, 0, 0], ["Pt", "2b", 0.5, 0, 0], ["Pt", "4f", 0.25, 0.25, 0.5], ["O", "4j", 0, 0.1491, 0.5], ["O", "8p", 0.2113, 0.3724, 0]]}}, "notes_on_the_results": {"notes": ["With a gap as narrow as this crystal's, r²SCAN can put the wrong valley lowest, as it does in Ge.", "Through its 8 O, Zn shares edges with 2 Zn and 10 Pt. Through its 4 O, Pt1 shares edges with 2 Zn, and corners with 8 Pt (Pt–O–Pt 120°). Through its 6 O, Pt2 shares edges with 4 Zn and 2 Pt, and corners with 6 Pt (Pt–O–Pt 120 to 121°).", "The relaxed crystal is itself among the listed phases, one from the Materials Project, and the Materials Project or the COD lists a sample in its space group.", "No moments survive from a start with parallel spins.", "The band gap is indirect, from the zone-boundary point k = (0, 1, 0.5) to a point near k = (0, 0.56, 0.5). At their nearest, the two edges' k-points lie 0.28 Å⁻¹ apart. The least direct gap lies at a point near k = (0, 0.64, 0.5). Here k is in the reciprocal axes of the conventional cell."]}, "run_times": {"relaxation_and_ground_state": ["Our DFT code, r²SCAN single point, 4 runs (10 atoms): from 7 s (112 k-points) to 12 s (384 k-points) on 4 vCPUs (AMD EPYC), summing to 37 s.", "Our DFT code, r²SCAN relaxation (10 atoms, 150 k-points, 6 steps): 13 s on 4 vCPUs (AMD EPYC).", "Our DFT code, r²SCAN single point with band energies (10 atoms, 240 k-points, bands at 189 k-points): 5 s on 16 vCPUs (AMD EPYC).", "Our DFT code, r²SCAN single point with band energies, 2 runs (10 atoms, 240 k-points): 9 s (bands at 18 k-points) and 9 s (bands at 20 k-points) on 4 vCPUs (AMD EPYC).", "Our DFT code, r²SCAN+SOC single point with band energies (10 atoms, 112 k-points, bands at 12 k-points): 6 s on 16 vCPUs (AMD EPYC).", "Together these used 7.5 vCPU-minutes."]}}